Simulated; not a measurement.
{"formula": "LaY3O6", "space_group": "Ia-3", "property": "surface energy and band edges", "of": {"face": "(1 1 1)", "termination": "3 O, with 6 O at 0.34 Å beneath it as cut"}, "method": {"name": "r²SCAN on a slab, with HSE06 for the band edges that are marked so", "program": "dft", "known_error": "In our tests on ten faces, ionisation energies were on average 0.4 eV off in HSE06 and 0.8 in r²SCAN, and up to 1.1 and 1.7 too low (MgO), and seven faces' affinities 0.3 and 0.4 eV off on average, and up to 0.9 and 1.2; the surface energy is untested."}, "notes": ["The band edges are the crystal's own, and leave out the face's states in the gap.", "The cut breaks 8.9 Y–O (2.25 to 2.40 Å) and 3.0 La–O (2.41 Å) bonds per nm², for the two new faces together.", "The slab is bare and stoichiometric. A learned potential (PET-OMat) chose its cut and starting positions, from which r²SCAN relaxed it, with its middle held. A reconstruction may have been missed.", "The remaining notes are on the crystal's structure and ground state.", "The gap in r²SCAN is typically 20 to 30% too narrow, by our tests."], "values": {"surface_energy_J_per_m2": 0.93, "ionisation_energy_eV": 5.73, "electron_affinity_eV": 1.2, "ionisation_energy_hse06_eV": 6.42, "electron_affinity_hse06_eV": 0.94, "gap_at_face_eV": 3.5, "filled_surface_states_above_valence_top_eV": 0.39, "empty_surface_states_below_conduction_bottom_eV": 0.64, "tensile_surface_stress_averaged_over_directions_N_per_m": 0.8, "outer_atoms_move_out_from_slab_middle_A": {"O": -0.12}}, "structure": {"cell": {"a": 10.801}, "sites": [["La", "8a", 0, 0, 0], ["Y", "24d", 0.2787, 0, 0.25], ["O", "48e", 0.1046, 0.1466, 0.6312]], "relaxed_in": "r²SCAN", "starting_structure": "an ordered model of a disordered alloy, made by putting other elements into a structure from the Materials Project or the Crystallography Open Database and relaxing it with the learned potential PET-OMat", "slab": {"atoms": 240, "thickness_A": 18.7, "surface_cell": {"a": 15.28, "b": 15.27, "gamma": 60.0}}}, "ground_state": {"method": "r²SCAN", "program": "dft", "energy_above_hull_meV_per_atom": 26, "magnetic_order": "none"}, "run_times": {"this_property": ["The learned potential PET-OMat, first guess at the structure, which DFT may not use (40 atoms): 25 s on 4 vCPUs (AMD EPYC).", "The learned potential PET-OMat, screening and relaxations of candidate slabs, 4 runs: from 84 s (at most 128 atoms, 1 face) to 3.7 min (at most 200 atoms, 3 faces) on 16 vCPUs (AMD EPYC), summing to 10 min.", "r²SCAN relaxation in a fixed cell, 6 runs (4 k-points, cell with vacuum): from 34 s (80 atoms, 4 steps) to 3.0 min (240 atoms, 6 steps) on 16 vCPUs (AMD EPYC), summing to 8.3 min.", "r²SCAN single point, 10 runs (cell with vacuum): from 29 s (80 atoms, 4 k-points) to 2.2 min (120 atoms, 9 k-points) on 16 vCPUs (AMD EPYC), summing to 11 min.", "r²SCAN single point, 3 runs (40 atoms): from 17 s (32 k-points) to 39 s (36 k-points) on 4 vCPUs (AMD EPYC), summing to 84 s.", "r²SCAN single point with band energies, 3 runs (cell with vacuum): from 2.9 min (120 atoms, 4 k-points, bands at 12 k-points) to 5.3 min (240 atoms, 4 k-points, bands at 6 k-points) on 16 vCPUs (AMD EPYC), summing to 12 min.", "r²SCAN single point with band energies, 2 runs (40 atoms, bands at 1 k-point): 10 s (2×2×2 k-mesh) and 13 s (3×3×3 k-mesh) on 4 vCPUs (AMD EPYC).", "HSE06 single point with band energies (40 atoms, 2×2×2 k-mesh, bands at 2 k-points): 30 s on 16 vCPUs (AMD EPYC).", "HSE06 single point, 3 runs (cell with vacuum): from 38 min (160 atoms, 1 k-point) to 55 min (80 atoms, 4 k-points) on 32 vCPUs, summing to 2.3 h.", "Together these used 83 vCPU-hours.", "These runs were for 3 cuts of its faces together."]}}